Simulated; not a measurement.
{"formula": "YSbS", "space_group": "P4/nmm", "property": "plasma frequency and Fermi velocity", "method": {"name": "r²SCAN", "program": "The DFT code and BoltzTraP2 26.3.1", "known_error": "In our tests on 28 metals, its plasma frequencies missed the measured ones by 13% in the median and were mostly too high, most of all in the magnets Fe and FeSn, at 1.7 and 2.6 times the measured."}, "caution": "Some of these results are doubtful; see the notes after them.", "values": {"plasma_frequency_eV": null, "rms_fermi_velocity_1e5_m_per_s": null, "resistivity_times_mean_free_path_1e-16_ohm_m2": null}, "structure": {"origin_choice": 2, "cell": {"a": 4.07, "c": 8.654}, "sites": [["Y", "2c", 0.25, 0.25, 0.3076], ["Sb", "2a", 0.75, 0.25, 0], ["S", "2c", 0.25, 0.25, 0.6251]], "relaxed_in": "r²SCAN", "starting_structure": "a calculated one from the Alexandria database"}, "ground_state": {"method": "r²SCAN", "program": "dft", "energy_above_hull_meV_per_atom": 47, "magnetic_order": "none"}, "notes_on_the_results": {"notes": ["The sums over the Fermi surface are at 300 K, without spin–orbit coupling. The plasma frequency is Drude's, unscreened. All electrons are taken to have one mean free path λ, which isn't calculated. Correlations that make electrons heavier are left out. The figures below failed a check, so they are only a guide, and aren't given as values.", "The plasma frequency is 5.45 eV in the ab plane and 0.50 along c, with a root mean square of 4.46. The root-mean-square velocity is 13.3 × 10⁵ m/s. On their own k-mesh, these sums have 0.10 states per eV and atom at the Fermi level.", "The resistivity times λ is 24.6 × 10⁻¹⁶ Ω m² in the ab plane and 1400 along c, with a harmonic mean of 36.5. A product of over 999 isn't given as a value, since it is only rough, and the k-mesh's noise can make it far too low.", "These figures aren't settled: between the two densest k-meshes that were used, the lowest, the middle and the highest plasma frequency differ by 0.13, 1.21 and 1.21 eV, and their root mean square by 22%.", "These figures fail our check of the slopes at some points, where the interpolated ones are about 8% too shallow."]}, "run_times": {"this_property": ["r²SCAN single point with band energies, 2 runs (6 atoms, 294 k-points): 9 s (bands at 65 k-points) and 10 s (bands at 147 k-points) on 4 vCPUs (AMD EPYC).", "r²SCAN single point with band energies, 18 runs (6 atoms, 294 k-points): from 6 s (bands at 320 k-points) to 46 s (bands at 2,795 k-points) on 16 vCPUs (Intel Xeon), summing to 6.0 min.", "BoltzTraP2, band interpolation and Boltzmann transport, 5 runs (6 atoms): from 4 s (3 bands, 65 irreducible k-points) to 35 s (3 bands, 2,295 irreducible k-points) on 4 vCPUs, summing to 63 s.", "BoltzTraP2, band interpolation and Boltzmann transport, 2 runs (6 atoms, 3 bands): 2.7 min (6,072 irreducible k-points) and 26 min (16,767 irreducible k-points) on 32 vCPUs.", "Together these used 17 vCPU-hours."]}}